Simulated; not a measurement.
{"formula": "GaAlN2", "space_group": "Pmc2_1", "property": "point defect", "of": {"defect": "N on Al's site"}, "method": {"name": "HSE06 supercell at one k-point, with the atoms held where r²SCAN left them after a search in PBEsol, and corrected for its size", "program": "VASP 6.6.1, with our DFT code for the band gap and the permittivities, and pydefect 0.10.1 for the correction", "known_error": "This sort of defect wasn't checked systematically, but donors' levels deeper than 0.1 eV were 0.3 eV from measured ones on average, and anion vacancies' 0.5 eV."}, "notes": ["Charges from +2 to −2 were calculated, in a supercell of 64 atoms whose images lie 9.8 Å apart. There, at one mean-value k-point, away from Γ, VASP relaxed 15 defect structures with PBEsol, and then, with r²SCAN, the best at each charge that the defect held. A relaxation stops, often at its first step in the second functional, once it is predicted to gain under 4 meV more in the first or 8 meV in the second, and that gain is counted. One that runs out of steps may have up to 50 meV left. The size correction (after Kumagai and Oba) uses a static permittivity of 8.6 to 9.7 by axis.", "Only the nearest neighbours are listed, so longer bonds may be left out.", "The remaining notes are on the crystal's structure and ground state.", "The gap in r²SCAN is typically 20 to 30% too narrow, by our tests."], "caution": "Some of these results are doubtful; see the notes after them.", "values": {"host_band_gap_eV": 4.38, "stable_charges": null, "transition_levels": [{"charges": "+2/+1", "above_valence_band_eV": 1.13, "below_conduction_band_eV": 3.24}, {"charges": "+1/0", "above_valence_band_eV": 2.21, "below_conduction_band_eV": 2.17}, {"charges": "0/-1", "above_valence_band_eV": null, "below_conduction_band_eV": null}, {"charges": "-1/-2", "above_valence_band_eV": null, "below_conduction_band_eV": null}]}, "structure": {"cell": {"a": 3.145, "b": 5.438, "c": 5.093}, "sites": [["Ga", "2a", 0, 0.1683, 0], ["Al", "2b", 0.5, 0.3342, 0.4995], ["N", "2a", 0, 0.1734, 0.385], ["N", "2b", 0.5, 0.3404, 0.8712]], "relaxed_in": "r²SCAN", "starting_structure": "an ordered model of a disordered alloy, made by putting other elements into a structure from the Materials Project or the Crystallography Open Database and relaxing it with the learned potential PET-OMat"}, "ground_state": {"method": "r²SCAN", "program": "our DFT code", "energy_above_hull_meV_per_atom": 3, "magnetic_order": "none"}, "notes_on_the_results": {"notes": ["VASP then ran HSE06 on five of the defect's structures and on the perfect cell, with the atoms held. Those are the states that were stable in r²SCAN or might become so, and the hybrid hasn't tested any other charge. The valence-band top is the perfect cell's highest level, moved by r²SCAN's step from its k-point to the true top, and the gap of 4.4 eV is HSE06's by our DFT code.", "The study in r²SCAN has these doubts. A separate search, for the crystal's doping limits, found this defect lower, with a formation energy at the valence-band top of 18.90 eV at a charge of −3 and 23.85 eV at −4. So which charges are stable isn't settled, nor is any level or energy that this undercuts. The hybrid ran only on its structures, so a level beside a charge of −1, −2, −3 and −4 isn't settled here either.", "As the Fermi level rises through the gap, the defect's charge seems to go from +2 to +1, then 0, then −1, then −2. (+2/+1) lies 1.13 eV above the valence-band top and 3.24 eV below the conduction-band bottom. (+1/0) lies 2.21 eV above the valence-band top and 2.17 eV below the conduction-band bottom. (0/−1) isn't settled, and came out 2.54 eV above the valence-band top and 1.83 eV below the conduction-band bottom. (−1/−2) isn't settled, and came out 3.78 eV above the valence-band top and 0.60 eV below the conduction-band bottom.", "Counting from the valence-band top, the study from r²SCAN's energies, in the same gap, has (+2/+1) at 1.04 eV; (+1/0) at 2.31 eV; (0/−1) at 2.48 eV; (−1/−2) at 3.80 eV. Not all of that study's levels are settled.", "At a charge of +2, it has 4 N at 1.53 to 1.57 Å, where Al had 4 N at 1.89 Å. At a charge of +1, with one unpaired electron and 77% of the atoms' spin on two N, it has 3 N at 1.48 Å, where Al had 4 N at 1.89 Å (of which 1 N is now 2.42 Å away), and lies 0.3 Å off the site. At a charge of 0, it has 3 N at 1.54 Å, where Al had 4 N at 1.89 Å (of which 1 N is now 2.60 Å away), and lies 0.3 Å off the site. At a charge of −1, with one unpaired electron and 73% of the atoms' spin on one N, it has 2 N at 1.48 Å, where Al had 4 N at 1.89 Å (of which 2 N are now 2.61 to 2.78 Å away), and lies 0.6 Å off the site, and one N atom has moved 0.8 Å away from the defect's site. At a charge of −2, it has 2 N at 1.55 to 1.58 Å, where Al had 4 N at 1.89 Å (of which 2 N are now 2.80 to 3.07 Å away), and lies 1.0 Å off the site, and one N atom has moved 0.8 Å away from the defect's site.", "HSE06 often makes so wide a gap too narrow, by a few tenths of an eV or, in the widest, by over 2 eV, so levels may lie further from one edge or both than is given, and one just inside the true gap may be missed."]}, "run_times": {"this_property": ["Our DFT code, r²SCAN single point (8 atoms, 108 k-points): 5 s on 4 vCPUs (AMD EPYC).", "Our DFT code, HSE06 single point (8 atoms, 72 k-points): 9 s on 16 vCPUs (AMD EPYC).", "Our DFT code, r²SCAN single point with band energies (8 atoms, 250 k-points, bands at 4 k-points): 7 s on 4 vCPUs (AMD EPYC).", "Our DFT code, r²SCAN DFPT Γ-point phonons, permittivity and Born charges with their ground state (8 atoms, 108 k-points, further k-points of its own for the field's response): 10 s on 16 vCPUs (AMD EPYC).", "pydefect, finite-size charge corrections, 19 runs: 2 to 4 s each on 4 vCPUs (AMD EPYC), summing to 45 s.", "Its runs, timed or not, include those on the perfect crystal, and the semilocal search for the defect's structures."]}}